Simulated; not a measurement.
{"formula": "Ca2Cu2SbP", "space_group": "P-6m2", "property": "optical response and colour of a metal", "method": {"name": "r²SCAN", "program": "dft", "known_error": "In our tests on 21 metals, its reflectance near 633 nm missed the measured one by 4 percentage points in the median, but by 19 to 28 in copper, TiN and AuAl₂, and in an earlier test by 38 in VN."}, "notes": ["The spectrum is that of independent particles, without local fields or spin–orbit coupling. The free electrons' damping isn't calculated, but taken as 0.1 eV. The transitions between bands are smeared by 0.1 eV, and their lifetimes, which would smooth peaks and dips, are left out.", "A reflectance is a flat surface's at normal incidence, and the colour is that of its mirror reflection in daylight. They and ε are means over polarisations. The film is free-standing and has that mean ε, and the sunlight is AM1.5G. The sphere is far smaller than the wavelength, and a value for a range is a mean over photon energy.", "r²SCAN puts the filled d bands of Cu too high, so any transitions from them begin too low, in a true metal by some tenths of an eV."], "caution": "Some of these results are doubtful; see the notes after them.", "structure": {"cell": {"a": 4.243, "c": 8.061}, "sites": [["Ca", "2g", 0, 0, 0.2357], ["Cu", "1c", "1/3", "2/3", 0], ["Cu", "1f", "2/3", "1/3", 0.5], ["Sb", "1d", "1/3", "2/3", 0.5], ["P", "1e", "2/3", "1/3", 0]], "relaxed_in": "r²SCAN", "starting_structure": "a calculated one from the Open Quantum Materials Database"}, "values": {"unscreened_plasma_energy_of_free_electrons_eV": null, "polarisation_of_plasmon_and_onset": "none, as they are those of the mean ε", "lowest_plasmon_eV": null, "interband_onset_eV": null, "reflectance_percent": {"450 nm": 48, "550 nm": 51, "633 nm": 49, "650 nm": 48}, "permittivity_at_633_nm": {"ε1": 23, "ε2": 17}, "interband_ε2": {"0.5 eV": 0.05, "0.75 eV": 0.15, "1 eV": 0.26, "1.25 eV": 0.48, "1.5 eV": 0.94, "2 eV": 17, "3 eV": 15, "5 eV": 7.0}, "colour_CIELAB": {"L*": 76, "a*": -2, "b*": 2, "C*": 3}, "sunlight_absorbed_by_an_opaque_piece_percent": 58, "daylight_through_a_10_nm_film_percent": 20, "width_of_hyperbolic_range_eV": 0.0, "absorption_of_a_small_sphere_in_water_um2_per_um3": {"400 to 700 nm": 11, "700 to 1350 nm": 0.32}, "mean_interband_ε2_from_800_to_2500_nm": 0.36}, "ground_state": {"method": "r²SCAN", "program": "dft", "energy_above_hull_meV_per_atom": 64, "magnetic_order": "none"}, "notes_on_the_results": {"notes": ["In this method it is a semimetal, whose few free carriers depend on how the Fermi level is smeared. Their plasma energy comes out about 0.9 eV (1.0 across c and 0.5 along c), which is too rough to count as a value, and the plasmon gets none either.", "Up to 8 eV, the mean ε₂ of the transitions between bands has local peaks of 22 at 2.3 eV and 6.9 at 6.2 eV. It is already over 1 at 0.3 eV, the lowest energy that is looked at, so no onset is given. But it falls under 1 higher up. Counting only energies below 5 eV, it stays there longest from 0.32 eV, and that stretch ends at 1.52 eV.", "At 633 nm, depending on the polarisation, it reflects 47% across c and 51% along c, a contrast of 4 points.", "The absorption of a small sphere of it in water has no strong, clear peak between 0.5 and 5 eV, but rises to 58 μm² per μm³ by 5 eV. The sphere's plasmon needs ε₁ near −3.5 and a small ε₂.", "From 4.56 eV to 6.29 eV, ε₁ is negative for one polarisation and positive for another, and that is the widest of several such stretches. But to count as hyperbolic it has to be larger in size than ε₂ in both, and no such range is 0.05 eV wide. Within that stretch it comes nearest at 5.40 eV, where ε is −1.8 + 7.1i across c and 1.7 + 4.0i along c.", "The remaining notes are on the crystal's structure and ground state.", "The ground state's bands, in r²SCAN, touch or overlap only slightly, and that functional can close a real gap."]}, "run_times": {"this_property": ["r²SCAN single point with independent-particle optics (6 atoms, 600 k-points, 86 bands, k·p interpolation between the k-points): 69 s on 4 vCPUs (AMD EPYC)."]}}